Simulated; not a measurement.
{"material": "amorphous SiO₂/largely crystalline HfO₂ with an oxide layer of 50% La and 50% Sm", "family": "dipole layers between amorphous silica and largely crystalline hafnia", "design": {"dopant": "La", "codopant": "Sm", "share": 50}, "added_cations_1e14_per_cm2": {"La": 3.63, "Sm": 3.63}, "method": "Learned potentials made this structure. NEP89 quenched the two films, and PET-MAD relaxed them, and then, with every mass set to 25 u, melted the middle of the stack at 5000 K, held it at 3200 K for 4.5 ps, cooled it to 1400 K in 9 ps and then to 100 K, and relaxed it. r²SCAN in our DFT code at 500 eV (PAW, Γ point, dipole correction) then relaxed it for up to 12 steps, towards 0.12 eV/Å. Atoms tagged 0 stayed where the potentials put them, and those tagged 2 moved as one body. The undoped stacks' and crystalline oxides' values were calculated beforehand in our DFT code, with the same PAW files. A threshold shift is the vacuum step of a blank, which is the same stack with a layer of HfO₂, less this stack's. The learned potential is poor for open 4f shells, so it melted Y in place of Sm, and only the DFT relaxation tells the two apart. There Sm is trivalent, with its 4f electrons held in the core, so their levels are left out of the gap.", "check_against_measurements": "This method missed its check: for six elements, differences between mean shifts were 0.32 V off, where 0.25 was allowed and predicting no change gives 0.44. That supports a large change's direction, and not its size. The other quantities are unchecked. No measured shift was compared for Sm.", "limits": "There is no silicon channel, gate metal or fixed charge, and the layer was put at the interface by hand. The potentials have no explicit long-range electrostatics. PET-MAD's energies favour large dipoles more than r²SCAN's do, so it probably exaggerates differences between layers. The slab's free faces can set its gap. The melt's height is fixed by an assumed volume for each oxide, which the added thickness mostly repeats.", "note": "This is one small glass. Its step scatters from glass to glass by 0.6 to 1.2 V, depending on the layer, so only the mean of many is a prediction. A state's shares are as our DFT code divides it among the atoms, and another division would give other shares.", "caution": "Some of these results are doubtful; see the notes after them.", "zero_of_the_shifts": "The blank only adds HfO₂ to HfO₂, which should shift nothing, yet its vacuum step lies 0.26 ± 0.05 V from that of the stack with no layer, for an unknown cause. So the zero of these shifts is unsure by about that much, and those from the blank were mostly more negative than the measured ones.", "threshold_shift_of_all_cells_V": {"mean": -0.546, "standard_error": 0.072, "cells": 128, "mean_from_the_stack_with_no_layer": -0.282}, "r2SCAN": {"vacuum_step_hafnia_less_silica_eV": -0.712, "slab_gap_eV": 4.23, "highest_filled_state_shares": {"O": 0.96, "Si": 0.01, "Hf": 0.01, "Sm": 0.01, "La": 0.01}, "lowest_empty_state_shares": {"O": 0.55, "Si": 0.07, "Hf": 0.09, "Sm": 0.03, "La": 0.26}, "threshold_shift_V": -0.932, "largest_force_left_eV_per_angstrom": 0.095, "dopants": {"La": {"effective_coordination_number": 5.49, "oxygen_bond_angstrom": 2.428, "share_of_its_oxygens_on_Si": 0.63, "share_of_its_oxygens_on_Hf": 0.47}, "Sm": {"effective_coordination_number": 5.53, "oxygen_bond_angstrom": 2.355, "share_of_its_oxygens_on_Si": 0.41, "share_of_its_oxygens_on_Hf": 0.47}}, "Si_O_Si_bridges": 40, "oxygens_on_one_Si": 16, "O_O_bonds": 0}, "structure_from_the_learned_potentials": {"cell_angstrom": [10.5, 10.5, 29.0], "elements": "O Si Si O O Si Si O O Si O O Si O O O O O Si O O O O O O O O O Si O O Si O O O Si Si O O O Si O O O Si O O Si O O Si Si Si O Si O O O O Si O O Si Si Si O Si Si O O O O O O Hf O Hf Hf O O O O Hf Hf O Hf O O O O O O Hf Hf O O Hf Hf O O Hf O O Hf Hf O O O O Hf Hf O O Hf O O Hf O O O O O Hf O O Hf O Hf O Hf O O O O Hf O O O Hf O O O O Hf O Sm La O O Sm O O Sm O O O La O O O O Sm La La", "tags": "01110100000101101000111101010101000000001111011110100011100101011101100111221122212122111222121122112212222111121121112212121211122222121122112111111111111111111111", "positions_angstrom": [[0.079, 10.281, 7.556], [3.004, 10.206, 14.717], [7.21, 5.989, 10.518], [0.812, 3.41, 9.672], [1.404, 2.57, 7.352], [7.164, 3.568, 8.92], [5.028, 10.358, 6.92], [2.867, 2.865, 5.242], [10.083, 4.404, 7.576], [9.795, 4.608, 5.964], [2.537, 8.238, 8.324], [9.727, 4.022, 14.029], [1.362, 2.436, 5.731], [6.563, 3.727, 16.415], [6.188, 10.068, 11.06], [9.0, 10.304, 5.397], [7.398, 4.831, 11.648], [5.268, 10.115, 8.5], [1.043, 3.939, 8.152], [8.203, 4.44, 5.613], [8.507, 9.378, 9.311], [5.762, 6.703, 10.96], [9.718, 2.911, 11.658], [0.272, 8.663, 9.976], [4.459, 1.349, 6.617], [1.462, 10.177, 14.192], [0.972, 0.906, 5.34], [8.458, 7.006, 10.433], [0.024, 10.211, 5.919], [0.956, 4.988, 12.185], [4.045, 9.175, 6.387], [6.273, 3.607, 11.724], [6.815, 3.069, 7.396], [0.403, 8.743, 5.397], [2.076, 5.134, 7.757], [9.358, 0.05, 8.608], [3.682, 5.298, 7.979], [0.218, 3.483, 5.204], [10.279, 6.094, 5.514], [7.656, 1.917, 5.278], [4.419, 5.717, 11.04], [9.559, 7.847, 14.882], [8.695, 3.209, 9.242], [1.255, 2.496, 13.164], [0.621, 7.326, 6.138], [3.972, 5.356, 9.549], [4.819, 4.351, 11.807], [4.857, 10.335, 10.141], [9.111, 9.067, 11.93], [2.228, 7.192, 5.927], [7.686, 3.68, 17.597], [4.264, 2.882, 6.088], [7.805, 0.562, 6.142], [8.265, 0.832, 7.687], [9.912, 2.66, 10.085], [6.4, 2.906, 10.216], [6.994, 5.201, 9.092], [6.435, 10.212, 6.138], [4.238, 3.925, 7.346], [1.596, 6.398, 11.705], [4.31, 6.599, 7.226], [1.393, 6.47, 10.068], [3.308, 7.849, 6.936], [0.215, 3.665, 12.806], [1.158, 7.691, 9.013], [9.95, 1.037, 9.811], [7.058, 3.302, 5.825], [9.203, 8.458, 10.456], [3.25, 6.428, 11.89], [5.545, 3.432, 5.209], [0.199, 7.421, 7.722], [7.778, 6.568, 16.51], [2.3, 6.438, 16.927], [4.972, 3.684, 20.057], [4.309, 3.705, 22.27], [0.428, 3.708, 23.745], [5.926, 8.971, 19.574], [10.412, 8.996, 13.582], [5.725, 5.46, 21.788], [3.195, 5.455, 21.982], [2.869, 0.204, 23.793], [10.063, 6.018, 17.926], [6.973, 1.954, 23.371], [0.445, 5.418, 19.611], [8.446, 5.455, 21.983], [6.974, 8.953, 23.371], [2.01, 9.202, 18.444], [10.023, 0.21, 20.112], [7.392, 4.953, 18.635], [8.118, 7.203, 23.794], [5.678, 3.708, 23.743], [5.722, 1.958, 21.785], [2.569, 4.508, 16.976], [1.724, 8.952, 23.372], [0.994, 7.619, 12.53], [9.895, 3.726, 20.155], [1.724, 5.454, 23.373], [4.311, 7.205, 22.272], [9.626, 8.893, 18.182], [4.916, 1.606, 17.838], [1.724, 1.954, 23.371], [0.428, 0.208, 23.744], [10.194, 1.397, 17.835], [9.561, 3.705, 22.271], [9.56, 7.206, 22.271], [0.427, 7.209, 23.747], [0.473, 1.959, 21.787], [6.528, 10.01, 13.931], [7.091, 0.156, 19.728], [8.385, 7.162, 18.351], [3.183, 7.437, 18.421], [3.196, 8.954, 21.983], [1.066, 3.998, 15.95], [5.702, 5.548, 19.653], [8.119, 0.204, 23.793], [1.713, 4.066, 18.82], [8.511, 0.196, 18.195], [1.724, 7.046, 19.755], [2.869, 7.202, 23.795], [3.195, 1.956, 21.982], [2.249, 1.4, 19.232], [8.446, 8.955, 21.983], [3.406, 0.244, 18.183], [2.87, 3.704, 23.796], [9.69, 7.192, 20.166], [9.56, 0.206, 22.27], [4.556, 0.179, 20.08], [5.824, 1.837, 19.617], [7.19, 8.871, 17.857], [4.309, 0.206, 22.27], [5.677, 0.209, 23.743], [0.475, 5.459, 21.788], [8.446, 1.956, 21.981], [5.677, 7.208, 23.746], [0.46, 8.81, 19.669], [0.474, 8.958, 21.787], [9.064, 3.722, 16.793], [4.532, 8.953, 18.078], [6.974, 5.454, 23.372], [5.724, 8.958, 21.788], [9.396, 0.21, 13.942], [4.456, 7.237, 20.132], [8.12, 3.704, 23.795], [0.473, 2.056, 19.549], [3.824, 0.736, 13.697], [5.107, 8.681, 12.95], [7.731, 0.658, 12.378], [6.439, 2.626, 12.966], [8.058, 0.46, 16.336], [9.86, 5.53, 15.753], [6.967, 7.204, 19.81], [3.766, 9.412, 11.007], [5.703, 5.746, 15.916], [3.12, 0.487, 16.162], [4.145, 1.298, 10.311], [7.536, 2.344, 18.553], [2.567, 1.0, 11.789], [6.064, 7.3, 14.466], [3.68, 8.778, 14.591], [4.073, 4.042, 15.709], [4.654, 5.894, 17.933], [7.526, 8.772, 15.469], [5.209, 2.057, 15.378], [10.18, 1.934, 15.483]]}, "structure_after_r2SCAN": {"cell_angstrom": [10.5, 10.5, 29.0], "elements": "O Si Si O O Si Si O O Si O O Si O O O O O Si O O O O O O O O O Si O O Si O O O Si Si O O O Si O O O Si O O Si O O Si Si Si O Si O O O O Si O O Si Si Si O Si Si O O O O O O Hf O Hf Hf O O O O Hf Hf O Hf O O O O O O Hf Hf O O Hf Hf O O Hf O O Hf Hf O O O O Hf Hf O O Hf O O Hf O O O O O Hf O O Hf O Hf O Hf O O O O Hf O O O Hf O O O O Hf O Sm La O O Sm O O Sm O O O La O O O O Sm La La", "tags": "01110100000101101000111101010101000000001111011110100011100101011101100111221122212122111222121122112212222111121121112212121211122222121122112111111111111111111111", "positions_angstrom": [[0.079, 10.281, 7.556], [3.121, 10.226, 14.625], [7.254, 5.993, 10.457], [0.826, 3.398, 9.664], [1.404, 2.57, 7.352], [7.195, 3.564, 8.898], [5.028, 10.358, 6.92], [2.867, 2.865, 5.242], [10.083, 4.404, 7.576], [9.795, 4.608, 5.964], [2.537, 8.238, 8.324], [9.791, 3.948, 13.939], [1.362, 2.436, 5.731], [6.996, 3.565, 16.175], [6.222, 10.122, 11.012], [9.0, 10.304, 5.397], [7.469, 4.86, 11.604], [5.268, 10.115, 8.5], [1.043, 3.939, 8.152], [8.203, 4.44, 5.613], [8.512, 9.379, 9.308], [5.809, 6.708, 10.877], [9.673, 2.943, 11.587], [0.288, 8.664, 9.95], [4.459, 1.349, 6.617], [1.57, 10.27, 14.109], [0.972, 0.906, 5.34], [8.518, 6.976, 10.334], [0.024, 10.211, 5.919], [0.96, 5.016, 12.136], [4.045, 9.175, 6.387], [6.366, 3.626, 11.691], [6.815, 3.069, 7.396], [0.403, 8.743, 5.397], [2.076, 5.134, 7.757], [9.358, 0.05, 8.608], [3.682, 5.298, 7.979], [0.218, 3.483, 5.204], [10.279, 6.094, 5.514], [7.656, 1.917, 5.278], [4.489, 5.709, 11.006], [9.889, 7.894, 14.779], [8.724, 3.162, 9.154], [1.299, 2.484, 12.94], [0.621, 7.326, 6.138], [4.003, 5.313, 9.537], [4.919, 4.368, 11.795], [4.888, 10.365, 10.102], [9.128, 8.992, 11.907], [2.228, 7.192, 5.927], [8.081, 3.593, 17.388], [4.264, 2.882, 6.088], [7.805, 0.562, 6.142], [8.265, 0.832, 7.687], [9.92, 2.65, 10.039], [6.466, 2.899, 10.202], [7.034, 5.19, 9.043], [6.435, 10.212, 6.138], [4.238, 3.925, 7.346], [1.667, 6.383, 11.635], [4.31, 6.599, 7.226], [1.421, 6.445, 10.012], [3.308, 7.849, 6.936], [0.239, 3.653, 12.688], [1.166, 7.687, 8.999], [9.958, 1.022, 9.813], [7.058, 3.302, 5.825], [9.223, 8.433, 10.422], [3.305, 6.392, 11.846], [5.545, 3.432, 5.209], [0.199, 7.421, 7.722], [8.126, 6.532, 16.278], [2.614, 6.313, 16.626], [5.328, 3.598, 19.79], [4.7, 3.617, 21.999], [0.818, 3.62, 23.473], [6.263, 8.891, 19.326], [10.59, 9.041, 13.451], [6.116, 5.372, 21.516], [3.586, 5.366, 21.711], [3.26, 0.115, 23.521], [10.414, 5.974, 17.714], [7.364, 1.866, 23.099], [0.822, 5.322, 19.345], [8.837, 5.367, 21.711], [7.365, 8.865, 23.099], [2.364, 9.114, 18.176], [10.383, 0.123, 19.854], [7.719, 4.89, 18.369], [8.509, 7.115, 23.523], [6.069, 3.62, 23.471], [6.113, 1.87, 21.514], [2.933, 4.386, 16.678], [2.115, 8.864, 23.101], [1.123, 7.65, 12.414], [10.263, 3.649, 19.895], [2.114, 5.366, 23.102], [4.701, 7.117, 22.0], [9.984, 8.823, 17.923], [5.311, 1.446, 17.599], [2.114, 1.866, 23.099], [0.819, 0.119, 23.472], [10.584, 1.292, 17.612], [9.952, 3.617, 21.999], [9.951, 7.118, 21.999], [0.818, 7.121, 23.475], [0.864, 1.87, 21.516], [6.601, 10.253, 13.921], [7.445, 0.076, 19.538], [8.73, 7.101, 18.119], [3.53, 7.345, 18.105], [3.587, 8.866, 21.711], [1.454, 3.899, 15.61], [6.04, 5.465, 19.378], [8.51, 0.115, 23.522], [2.038, 3.94, 18.517], [8.87, 0.143, 18.035], [2.092, 6.948, 19.449], [3.259, 7.113, 23.524], [3.586, 1.868, 21.71], [2.638, 1.317, 19.05], [8.836, 8.867, 21.711], [3.743, 0.157, 17.971], [3.26, 3.616, 23.525], [10.058, 7.115, 19.906], [9.95, 0.117, 21.998], [4.912, 0.078, 19.83], [6.195, 1.755, 19.37], [7.552, 8.843, 17.664], [4.7, 0.117, 21.998], [6.068, 0.121, 23.472], [0.866, 5.371, 21.517], [8.837, 1.868, 21.709], [6.068, 7.12, 23.474], [0.821, 8.722, 19.396], [0.865, 8.87, 21.515], [9.502, 3.678, 16.682], [4.887, 8.871, 17.794], [7.365, 5.366, 23.101], [6.115, 8.87, 21.516], [9.48, 0.179, 13.8], [4.803, 7.16, 19.842], [8.51, 3.616, 23.524], [0.862, 1.994, 19.298], [3.959, 0.6, 13.496], [5.17, 8.793, 12.889], [7.863, 0.682, 12.243], [6.593, 2.639, 12.909], [8.341, 0.526, 16.214], [10.289, 5.57, 15.519], [7.307, 7.122, 19.555], [3.785, 9.427, 10.89], [6.071, 5.623, 15.603], [3.304, 0.572, 16.011], [4.198, 1.337, 10.227], [7.923, 2.288, 18.39], [2.596, 0.983, 11.668], [6.336, 7.369, 14.217], [3.717, 8.757, 14.607], [4.445, 3.901, 15.466], [4.969, 5.775, 17.662], [7.807, 8.84, 15.303], [5.624, 1.853, 15.203], [10.47, 1.891, 15.328]]}, "notes_on_the_results": {"known_limit": "Where our DFT code holds a lanthanide's 4f shell in the core, it uses pslibrary's PAW files with an added f projector. That projector was set by agreement with VASP, so a repeat in VASP isn't wholly independent. "}, "run_times": ["melt and quench of 2 cells with the learned potential PET-MAD, 64 runs (164 atoms): 2,513 to 6,662 s each on 4 vCPUs (AMD EPYC, Intel Xeon).", "r²SCAN relaxation in our DFT code, 128 runs (164 atoms): 166 to 1,082 s each on 16 vCPUs (AMD EPYC, Intel Xeon).", "HSE06 single point in our DFT code, 4 runs (164 atoms): 564 to 1,004 s each on 16 vCPUs (AMD EPYC, Intel Xeon)."]}